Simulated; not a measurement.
{"series": "Responses to fields and strains: Hf0.5Zr0.5O2 with 2n Ga on cation sites and n anion vacancies, in a cell of 32 formula units, as a (111) film at 0% strain", "what_changes": "the number n", "about": "These values are gathered from the members' own records, and the series may have further members that aren't given here. A pair of members is compared in the methods that have both. The methods disagree on it if two put it in opposite orders, each by more than any stated margin, and it's otherwise too close to tell if one is within that margin. Signs are counted likewise. A percentage is null where the mean size is within the margin. Agreement between methods doesn't show that they're right.", "quantities": [{"quantity": "the polar phase's static permittivity normal to the film", "methods_and_checks": ["DFT, for one domain at 0 K, from structures that the learned potential PET-MAD proposed. Each functional has its own relaxations. Against measurements, the static permittivity of stress-free cells in r²SCAN+rVV10 had errors of −31 to +145% (8 values) in HfO2 and its alloys and −11 to +27% (6 values) in ZrO2 and its alloys."], "members": [{"member": "n = 0 (Hf16Zr16O64)", "r²SCAN+rVV10": 23.0, "r²SCAN": 23.7, "PBEsol": 24.3, "LDA": 22.8}, {"member": "n = 1 (Hf15Zr15Ga2O63)", "r²SCAN+rVV10": 25.4, "r²SCAN": 26.2, "PBEsol": 26.7, "LDA": 25.5}, {"member": "n = 2 (Hf14Zr14Ga4O62)", "note": "In r²SCAN the polar cell lies 25% of the way from the pure phase to the tetragonal phase, so its piezoelectric constants can be far from an undistorted one's.", "r²SCAN+rVV10": 25.7, "r²SCAN": 26.2, "PBEsol": 27.4, "LDA": 27.8}], "agreement": {"margin": 0.3, "all methods": {"on_each_member's_sign": {"agree": 3, "disagree": 0}, "on_each_pair's_order": {"agree": 2, "disagree": 0, "too_close_to_tell": 1}}, "r²SCAN against r²SCAN+rVV10": {"on_each_member's_sign": {"agree": 3, "disagree": 0}, "on_each_pair's_order": {"agree": 2, "disagree": 0, "too_close_to_tell": 1}, "mean_difference": 0.667, "mean_absolute_difference_as_percent_of_the_mean_size": 2.7, "mean_absolute_difference_in_changes_between_members_as_percent_of_their_mean_size": 11.1}, "PBEsol against r²SCAN+rVV10": {"on_each_member's_sign": {"agree": 3, "disagree": 0}, "on_each_pair's_order": {"agree": 2, "disagree": 0, "too_close_to_tell": 1}, "mean_difference": 1.43, "mean_absolute_difference_as_percent_of_the_mean_size": 5.8, "mean_absolute_difference_in_changes_between_members_as_percent_of_their_mean_size": 14.8}, "LDA against r²SCAN+rVV10": {"on_each_member's_sign": {"agree": 3, "disagree": 0}, "on_each_pair's_order": {"agree": 2, "disagree": 0, "too_close_to_tell": 1}, "mean_difference": 0.667, "mean_absolute_difference_as_percent_of_the_mean_size": 3.2, "mean_absolute_difference_in_changes_between_members_as_percent_of_their_mean_size": 85.2}}}, {"quantity": "the polar phase's e33, in C/m²", "methods_and_checks": ["DFT, for one domain at 0 K, from structures that the learned potential PET-MAD proposed. Each functional has its own relaxations. Signs are for an axis along the polarisation, as counted from the fluorite structure. This quantity wasn't checked against measurements in HfO2 or ZrO2."], "members": [{"member": "n = 0 (Hf16Zr16O64)", "r²SCAN+rVV10": -1.51, "r²SCAN": -1.37, "PBEsol": -1.44, "LDA": -1.61}, {"member": "n = 1 (Hf15Zr15Ga2O63)", "r²SCAN": -1.18, "PBEsol": -1.23}, {"member": "n = 2 (Hf14Zr14Ga4O62)", "note": "In r²SCAN the polar cell lies 25% of the way from the pure phase to the tetragonal phase, so its piezoelectric constants can be far from an undistorted one's.", "r²SCAN": -1.24, "LDA": -1.48}]}, {"quantity": "the polar phase's d33 with its plane clamped, in pm/V", "methods_and_checks": ["DFT, for one domain at 0 K, from structures that the learned potential PET-MAD proposed. Each functional has its own relaxations. Signs are for an axis along the polarisation, as counted from the fluorite structure. This quantity wasn't checked against measurements in HfO2 or ZrO2."], "members": [{"member": "n = 0 (Hf16Zr16O64)", "r²SCAN+rVV10": -2.18, "r²SCAN": -2.38, "PBEsol": -2.06, "LDA": -1.77}, {"member": "n = 1 (Hf15Zr15Ga2O63)", "r²SCAN+rVV10": -3.23, "r²SCAN": -4.04, "PBEsol": -3.04, "LDA": -2.08}, {"member": "n = 2 (Hf14Zr14Ga4O62)", "note": "In r²SCAN the polar cell lies 25% of the way from the pure phase to the tetragonal phase, so its piezoelectric constants can be far from an undistorted one's.", "r²SCAN": -3.0, "PBEsol": -2.81, "LDA": -3.01}]}, {"quantity": "the tetragonal phase's static permittivity normal to the film, with its fourfold axis at about 55° to the film's normal", "methods_and_checks": ["DFT, for one domain at 0 K, from structures that the learned potential PET-MAD proposed. Each functional has its own relaxations. Against measurements, the static permittivity of stress-free cells in r²SCAN+rVV10 had errors of −31 to +145% (8 values) in HfO2 and its alloys and −11 to +27% (6 values) in ZrO2 and its alloys."], "members": [{"member": "n = 0 (Hf16Zr16O64)", "r²SCAN+rVV10": 66.4, "r²SCAN": 85.7, "PBEsol": 68.5, "LDA": 48.3}, {"member": "n = 1 (Hf15Zr15Ga2O63)", "note": "In r²SCAN+rVV10, r²SCAN and PBEsol the tetragonal cell has distorted with the cell's own period, and only 69% of the Hf and Zr that could have eight bonds keep them. That can halve its permittivity. The other methods are in a less distorted form. The tetragonal phase's ions don't respond linearly to fields of ±1 MV/cm in r²SCAN+rVV10, so its linear values may hold only for much smaller ones.", "r²SCAN+rVV10": 50.0, "r²SCAN": 45.3, "PBEsol": 57.3, "LDA": 39.9}, {"member": "n = 2 (Hf14Zr14Ga4O62)", "note": "In every method the tetragonal cell has distorted with the cell's own period, and only 48 to 52% of the Hf and Zr that could have eight bonds keep them. That can halve its permittivity. The tetragonal phase's ions don't respond linearly to fields of ±1 MV/cm in r²SCAN+rVV10, so its linear values may hold only for much smaller ones.", "r²SCAN+rVV10": 34.6, "r²SCAN": 26.2, "PBEsol": 28.0, "LDA": 33.4}], "agreement": {"margin": 0.5, "all methods": {"on_each_member's_sign": {"agree": 3, "disagree": 0}, "on_each_pair's_order": {"agree": 3, "disagree": 0}}, "r²SCAN against r²SCAN+rVV10": {"on_each_member's_sign": {"agree": 3, "disagree": 0}, "on_each_pair's_order": {"agree": 3, "disagree": 0}, "mean_difference": 2.07, "mean_absolute_difference_as_percent_of_the_mean_size": 21.5, "mean_absolute_difference_in_changes_between_members_as_percent_of_their_mean_size": 87.1}, "PBEsol against r²SCAN+rVV10": {"on_each_member's_sign": {"agree": 3, "disagree": 0}, "on_each_pair's_order": {"agree": 3, "disagree": 0}, "mean_difference": 0.933, "mean_absolute_difference_as_percent_of_the_mean_size": 10.6, "mean_absolute_difference_in_changes_between_members_as_percent_of_their_mean_size": 43.7}, "LDA against r²SCAN+rVV10": {"on_each_member's_sign": {"agree": 3, "disagree": 0}, "on_each_pair's_order": {"agree": 3, "disagree": 0}, "mean_difference": -9.8, "mean_absolute_difference_as_percent_of_the_mean_size": 19.5, "mean_absolute_difference_in_changes_between_members_as_percent_of_their_mean_size": 53.1}}}, {"quantity": "the monoclinic phase's static permittivity normal to the film, with its long axis (when stress-free) at about 55° to the film's normal, its twofold axis at about 55° to the film's normal and the normal within its acute angle", "methods_and_checks": ["DFT, for one domain at 0 K, from structures that the learned potential PET-MAD proposed. Each functional has its own relaxations. Against measurements, the static permittivity of stress-free cells in r²SCAN+rVV10 had errors of −31 to +145% (8 values) in HfO2 and its alloys and −11 to +27% (6 values) in ZrO2 and its alloys."], "members": [{"member": "n = 0 (Hf16Zr16O64)", "note": "In every method the monoclinic cell lies 27 to 32% of the way from the pure phase to the tetragonal phase, so its permittivity can be far from an undistorted one's.", "r²SCAN+rVV10": 21.6, "r²SCAN": 22.0, "PBEsol": 22.1, "LDA": 21.0}, {"member": "n = 2 (Hf14Zr14Ga4O62)", "note": "In every method the monoclinic cell lies 27 to 29% of the way from the pure phase to the polar phase, so its permittivity can be far from an undistorted one's.", "r²SCAN+rVV10": 21.4, "r²SCAN": 21.2, "PBEsol": 21.8, "LDA": 21.4}], "agreement": {"margin": 0.2, "all methods": {"on_each_member's_sign": {"agree": 2, "disagree": 0}, "on_each_pair's_order": {"agree": 0, "disagree": 1}}, "r²SCAN against r²SCAN+rVV10": {"on_each_member's_sign": {"agree": 2, "disagree": 0}, "on_each_pair's_order": {"agree": 0, "disagree": 0, "too_close_to_tell": 1}, "mean_difference": 0.1, "mean_absolute_difference_as_percent_of_the_mean_size": 1.4, "mean_absolute_difference_in_changes_between_members_as_percent_of_their_mean_size": 300.0}, "PBEsol against r²SCAN+rVV10": {"on_each_member's_sign": {"agree": 2, "disagree": 0}, "on_each_pair's_order": {"agree": 0, "disagree": 0, "too_close_to_tell": 1}, "mean_difference": 0.45, "mean_absolute_difference_as_percent_of_the_mean_size": 2.1, "mean_absolute_difference_in_changes_between_members_as_percent_of_their_mean_size": 50.0}, "LDA against r²SCAN+rVV10": {"on_each_member's_sign": {"agree": 2, "disagree": 0}, "on_each_pair's_order": {"agree": 0, "disagree": 0, "too_close_to_tell": 1}, "mean_difference": -0.3, "mean_absolute_difference_as_percent_of_the_mean_size": 1.4, "mean_absolute_difference_in_changes_between_members_as_percent_of_their_mean_size": 300.0}}}]}